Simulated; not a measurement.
{"formula": "Cr2B", "space_group": "Pnma", "property": "optical response and colour of a metal", "method": {"name": "r²SCAN", "program": "dft", "known_error": "In our tests on 21 metals, its reflectance near 633 nm missed the measured one by 4 percentage points in the median, but by 19 to 28 in copper, TiN and AuAl₂, and in an earlier test by 38 in VN."}, "notes": ["The spectrum is that of independent particles, without local fields or spin–orbit coupling. The free electrons' damping isn't calculated, but taken as 0.1 eV. The transitions between bands are smeared by 0.1 eV, and their lifetimes, which would smooth peaks and dips, are left out.", "A reflectance is a flat surface's at normal incidence, and the colour is that of its mirror reflection in daylight. They and ε are means over polarisations. The film is free-standing and has that mean ε, and the sunlight is AM1.5G. The sphere is far smaller than the wavelength, and a value for a range is a mean over photon energy. The dip is the lowest clear local minimum from 390 to 750 nm, and its place is only rough.", "These are the figures of the magnetic order that is given, and can change much with that order. The plasma energy and colour can be far off if the moments are false.", "The lowest plasmon is taken as the first energy at which ε₁ rises through zero with an ε₂ under 2, or under 5 if that zero is sharp. The strongest peak of energy loss can lie far higher. Over 8 eV ε₁ often grazes zero, so the plasmon can be many eV wide, and another zero could have counted. Its energy hasn't been tested against measurement.", "The remaining notes are on the crystal's structure and ground state.", "r²SCAN puts the magnetic metals Cr, Fe and Co too low in energy beside many of their compounds, so one that has been made can seem unstable, most of all where that element is among its competing phases.", "r²SCAN can give a metal moments that are too large, or that the real one lacks, and can choose the wrong order."], "values": {"unscreened_plasma_energy_of_free_electrons_eV": 3.01, "least_unscreened_plasma_energy_over_polarisations_eV": 2.36, "polarisation_of_plasmon_and_onset": "along a", "lowest_plasmon_eV": 23.34, "interband_onset_eV": null, "reflectance_percent": {"450 nm": 54, "550 nm": 53, "633 nm": 54, "650 nm": 54}, "permittivity_at_633_nm": {"ε1": 6.4, "ε2": 25}, "dip_in_reflectance": {"wavelength_nm": 530, "reflectance_percent": 53}, "interband_ε2": {"0.5 eV": 82, "0.75 eV": 61, "1 eV": 41, "1.25 eV": 31, "1.5 eV": 28, "2 eV": 25, "3 eV": 25, "5 eV": 11}, "colour_CIELAB": {"L*": 78, "a*": 0, "b*": 0, "C*": 1}, "sunlight_absorbed_by_an_opaque_piece_percent": 41, "daylight_through_a_10_nm_film_percent": 18, "width_of_hyperbolic_range_eV": 0.0, "absorption_of_a_small_sphere_in_water_um2_per_um3": {"400 to 700 nm": 9.5, "700 to 1350 nm": 4.3}, "mean_interband_ε2_from_800_to_2500_nm": 45}, "structure": {"cell": {"a": 5.698, "b": 2.885, "c": 6.949}, "sites": [["Cr", "4c", 0.029, 0.25, 0.1692], ["Cr", "4c", 0.1426, 0.25, 0.5591], ["B", "4c", 0.2595, 0.25, 0.855]], "relaxed_in": "r²SCAN", "starting_structure": "a calculated one from the Alexandria database"}, "ground_state": {"method": "r²SCAN", "program": "dft", "energy_above_hull_meV_per_atom": 135, "magnetic_order": "antiferromagnetic"}, "notes_on_the_results": {"notes": ["The free electrons' plasma energy is 3.01 eV (3.7 along a, 2.8 along b and 2.4 along c). The plasmon is given for light polarised along a, where the crystal conducts best. That polarisation's ε₁ first rises through zero at 1.22 eV, but with an ε₂ of 29 that is too damped to count as a plasmon. The lowest zero that is sharp, or has little loss, is the plasmon at 23.34 eV.", "For light polarised along a, the ε₂ of the transitions between bands is already over 1 at 0.3 eV, the lowest energy that is looked at, so no onset is given. A clear window, in which it stays under 1 just above the plasmon, is looked for only where the plasmon lies under 5 eV.", "At 633 nm, depending on the polarisation, it reflects 54% along a, 53% along b and 55% along c, a contrast of 2 points.", "The absorption of a small sphere of it in water has no strong, clear peak between 0.5 and 5 eV, but rises to 46 μm² per μm³ by 5 eV. The sphere's plasmon needs ε₁ near −3.5 and a small ε₂.", "From 0.53 eV to 0.77 eV, ε₁ is negative for one polarisation and positive for another, and that is the widest of several such stretches. But to count as hyperbolic it has to be larger in size than ε₂ in both, and no such range is 0.05 eV wide. Within that stretch it comes nearest at 0.60 eV, where ε is −23 + 72i along a, −23 + 66i along b and 12 + 76i along c.", "The remaining notes are on the crystal's structure and ground state.", "Another structure of this formula, one from the Materials Project in space group Fddd, lies 76 meV per atom below the crystal."]}, "run_times": {"this_property": ["r²SCAN single point with independent-particle optics (12 atoms, 720 k-points, 360-point k-mesh for the optics, 144 bands, k·p interpolation between the k-points, spin-polarised): 88 s on 16 vCPUs (AMD EPYC)."]}}